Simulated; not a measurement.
{"material": "amorphous SiO₂/largely crystalline HfO₂ with an oxide layer of 75% B and 25% Ga", "family": "dipole layers between amorphous silica and largely crystalline hafnia", "design": {"dopant": "B", "codopant": "Ga", "share": 25}, "added_cations_1e14_per_cm2": {"B": 5.44, "Ga": 1.81}, "method": "Learned potentials made this structure. NEP89 quenched the two films, and PET-MAD relaxed them, and then, with every mass set to 25 u, melted the middle of the stack at 5000 K, held it at 3200 K for 4.5 ps, cooled it to 1400 K in 9 ps and then to 100 K, and relaxed it. r²SCAN at 500 eV (PAW, Γ point, dipole correction) then relaxed it for up to 12 steps, towards 0.12 eV/Å. Atoms tagged 0 stayed where the potentials put them, and those tagged 2 moved as one body. The undoped stacks' and crystalline oxides' values were calculated beforehand in the DFT code, with the same PAW files. A threshold shift is the vacuum step of a blank, which is the same stack with a layer of HfO₂, less this stack's.", "check_against_measurements": "This method missed its check: for six elements, differences between mean shifts were 0.32 V off, where 0.25 was allowed and predicting no change gives 0.44. That supports a large change's direction, and not its size. The other quantities are unchecked. No measured shift was compared for B. No measured shift was compared for Ga.", "limits": "There is no silicon channel, gate metal or fixed charge, and the layer was put at the interface by hand. The potentials have no explicit long-range electrostatics. PET-MAD's energies favour large dipoles more than r²SCAN's do, so it probably exaggerates differences between layers. The slab's free faces can set its gap. The melt's height is fixed by an assumed volume for each oxide, which the added thickness mostly repeats.", "note": "This is one small glass. Its step scatters from glass to glass by 0.6 to 1.2 V, depending on the layer, so only the mean of many is a prediction. A state's shares are as the DFT code divides it among the atoms, and another division would give other shares.", "zero_of_the_shifts": "The blank only adds HfO₂ to HfO₂, which should shift nothing, yet its vacuum step lies 0.26 ± 0.05 V from that of the stack with no layer, for an unknown cause. So the zero of these shifts is unsure by about that much, and those from the blank were mostly more negative than the measured ones.", "threshold_shift_of_all_cells_V": {"mean": 0.026, "standard_error": 0.08, "cells": 128, "mean_from_the_stack_with_no_layer": 0.29}, "r2SCAN": {"vacuum_step_hafnia_less_silica_eV": -2.337, "slab_gap_eV": 3.626, "highest_filled_state_shares": {"O": 0.94, "Si": 0.02, "Hf": 0.0, "B": 0.03, "Ga": 0.02}, "lowest_empty_state_shares": {"O": 0.49, "Si": 0.0, "Hf": 0.51, "B": 0.0, "Ga": 0.0}, "threshold_shift_V": 0.662, "largest_force_left_eV_per_angstrom": 0.08, "dopants": {"B": {"effective_coordination_number": 3.28, "oxygen_bond_angstrom": 1.403, "share_of_its_oxygens_on_Si": 0.21, "share_of_its_oxygens_on_Hf": 0.68}, "Ga": {"effective_coordination_number": 3.86, "oxygen_bond_angstrom": 1.848, "share_of_its_oxygens_on_Si": 0.12, "share_of_its_oxygens_on_Hf": 0.75}}, "Si_O_Si_bridges": 44, "oxygens_on_one_Si": 8, "O_O_bonds": 0}, "structure_from_the_learned_potentials": {"cell_angstrom": [10.5, 10.5, 29.0], "elements": "O O O Si O O O Si Si Si O O O O Si O O O O O O O O O O Si Si O O O Si Si O Si O O Si O O O Si Si Si O Si O O Si O O O O O O O O Si O Si O O Si Si O Si O Si Si O Si O O O Hf O O Hf O O Hf O O O Hf O O Hf Hf Hf O O Hf Hf O O O Hf Hf O O O O O O O Hf O Hf Hf Hf O O O O O O O Hf O O Hf O O Hf O Hf O O O Hf Hf O Hf O O O O O O O O Hf Hf O O O B O B O O Ga O O B O B B O O Ga O O B", "tags": "10011101101011011000001010011010111000100000101001110010001011000011011122122111111212222111221121222212211112121222111122112111111121211222212111111111111111111111", "positions_angstrom": [[6.257, 1.078, 11.834], [8.244, 7.063, 5.26], [1.873, 1.411, 7.079], [1.948, 4.216, 13.589], [2.561, 5.07, 12.409], [2.47, 6.118, 10.148], [1.326, 9.439, 7.348], [7.675, 6.51, 10.771], [9.66, 2.623, 9.704], [7.905, 9.722, 8.555], [7.476, 5.427, 11.988], [9.821, 8.393, 6.538], [5.181, 9.236, 12.548], [1.598, 2.718, 13.102], [4.308, 3.884, 6.468], [1.059, 0.416, 11.768], [6.078, 2.508, 9.652], [9.495, 9.501, 8.884], [7.973, 9.884, 5.344], [5.726, 4.216, 5.744], [7.394, 2.097, 5.612], [3.8, 10.243, 7.573], [9.757, 1.676, 13.304], [7.485, 3.846, 7.661], [7.34, 5.892, 9.336], [7.238, 3.66, 6.048], [0.405, 1.994, 6.828], [0.26, 2.636, 10.874], [6.269, 7.127, 13.569], [1.698, 5.361, 7.815], [5.573, 7.732, 12.221], [2.68, 9.256, 8.196], [4.249, 4.167, 10.614], [2.385, 10.118, 11.308], [8.439, 1.745, 10.292], [7.784, 0.582, 7.674], [1.443, 4.853, 6.284], [3.001, 4.612, 5.774], [3.027, 4.179, 14.781], [8.394, 4.509, 5.27], [8.338, 4.94, 8.519], [3.43, 1.327, 7.468], [1.965, 6.646, 8.754], [0.536, 7.417, 8.811], [4.956, 0.338, 12.476], [4.382, 4.26, 8.072], [9.28, 4.189, 9.56], [0.031, 8.687, 7.94], [7.431, 8.528, 7.516], [2.35, 9.638, 9.756], [7.894, 5.386, 14.715], [3.691, 0.559, 11.485], [0.649, 3.451, 6.191], [0.347, 5.81, 5.481], [6.939, 10.213, 9.768], [4.195, 2.248, 6.381], [9.213, 5.822, 5.796], [9.158, 5.789, 7.423], [7.618, 6.23, 13.402], [9.852, 1.128, 5.948], [4.453, 6.685, 11.715], [0.5, 1.846, 12.272], [8.248, 0.815, 6.12], [3.086, 7.684, 8.135], [8.273, 8.459, 6.101], [10.147, 2.132, 8.223], [3.499, 5.494, 11.2], [4.647, 3.231, 9.346], [3.798, 1.894, 8.94], [6.892, 1.272, 10.353], [2.488, 8.914, 12.4], [6.678, 7.751, 11.023], [9.258, 0.939, 21.465], [5.335, 9.776, 22.166], [1.416, 8.104, 14.377], [4.061, 2.633, 23.363], [5.534, 6.096, 21.853], [9.31, 7.418, 18.2], [9.61, 7.814, 21.102], [2.376, 4.488, 19.69], [0.69, 5.809, 19.688], [3.21, 3.002, 18.703], [1.018, 0.424, 15.113], [2.954, 7.659, 23.109], [0.77, 2.588, 19.766], [1.166, 4.309, 21.67], [5.428, 2.563, 21.823], [7.888, 0.896, 23.001], [0.497, 6.305, 21.653], [7.347, 5.812, 17.364], [4.698, 5.175, 17.33], [6.442, 0.468, 19.289], [2.714, 4.312, 22.972], [3.515, 9.614, 23.558], [9.045, 3.557, 21.023], [7.268, 6.881, 20.811], [0.096, 2.507, 21.93], [4.718, 0.773, 15.879], [6.134, 8.045, 22.654], [6.983, 5.884, 23.35], [3.921, 4.216, 21.327], [6.449, 4.282, 21.446], [5.835, 5.478, 19.338], [8.848, 9.417, 22.963], [1.26, 8.254, 22.2], [0.71, 6.621, 17.86], [8.421, 0.725, 18.911], [6.359, 3.925, 17.945], [9.272, 2.488, 19.114], [8.109, 7.518, 22.524], [4.598, 0.928, 13.932], [9.257, 2.566, 23.482], [6.143, 2.485, 19.43], [1.583, 2.642, 23.535], [1.685, 6.068, 23.414], [1.238, 0.65, 21.994], [5.072, 0.258, 17.879], [7.206, 7.122, 18.841], [0.704, 8.978, 17.14], [2.877, 1.8, 16.478], [10.346, 9.746, 21.401], [3.988, 7.686, 21.451], [2.102, 8.023, 18.684], [10.021, 1.555, 15.276], [6.272, 10.453, 23.74], [3.433, 3.801, 16.613], [5.245, 9.514, 20.054], [8.295, 3.484, 17.844], [5.333, 2.754, 16.562], [4.05, 9.059, 18.406], [1.821, 1.613, 18.176], [2.313, 10.289, 18.71], [8.02, 4.21, 22.848], [1.832, 4.895, 17.56], [6.552, 0.835, 21.436], [10.34, 3.496, 15.686], [0.159, 9.6, 19.354], [6.782, 2.649, 23.331], [9.413, 5.942, 22.86], [3.938, 0.837, 21.487], [4.139, 5.924, 23.372], [9.192, 9.547, 17.783], [2.814, 1.032, 23.134], [7.364, 9.121, 18.562], [8.191, 8.426, 16.027], [3.533, 5.961, 19.304], [7.617, 9.679, 15.722], [8.625, 0.159, 16.034], [1.446, 8.265, 13.031], [9.205, 7.046, 10.89], [8.916, 7.251, 13.244], [8.408, 6.503, 16.059], [0.483, 7.81, 12.17], [6.376, 10.068, 15.527], [1.326, 9.222, 18.519], [10.2, 5.88, 16.162], [0.034, 4.768, 15.305], [4.716, 6.009, 18.539], [0.653, 5.065, 14.128], [5.149, 7.408, 18.194], [1.839, 9.391, 15.555], [3.51, 9.536, 16.34], [10.431, 1.494, 17.54], [9.715, 7.367, 12.13]]}, "structure_after_r2SCAN": {"cell_angstrom": [10.5, 10.5, 29.0], "elements": "O O O Si O O O Si Si Si O O O O Si O O O O O O O O O O Si Si O O O Si Si O Si O O Si O O O Si Si Si O Si O O Si O O O O O O O O Si O Si O O Si Si O Si O Si Si O Si O O O Hf O O Hf O O Hf O O O Hf O O Hf Hf Hf O O Hf Hf O O O Hf Hf O O O O O O O Hf O Hf Hf Hf O O O O O O O Hf O O Hf O O Hf O Hf O O O Hf Hf O Hf O O O O O O O O Hf Hf O O O B O B O O Ga O O B O B B O O Ga O O B", "tags": "10011101101011011000001010011010111000100000101001110010001011000011011122122111111212222111221121222212211112121222111122112111111121211222212111111111111111111111", "positions_angstrom": [[6.325, 1.031, 11.863], [8.244, 7.063, 5.26], [1.873, 1.411, 7.079], [2.195, 4.011, 13.604], [2.697, 5.05, 12.506], [2.472, 6.108, 10.169], [1.326, 9.439, 7.348], [7.77, 6.408, 10.816], [9.668, 2.608, 9.71], [7.905, 9.722, 8.555], [7.543, 5.301, 12.005], [9.821, 8.393, 6.538], [5.306, 9.131, 12.602], [1.827, 2.573, 12.974], [4.308, 3.884, 6.468], [1.138, 0.326, 11.7], [6.072, 2.489, 9.681], [9.495, 9.501, 8.884], [7.973, 9.884, 5.344], [5.726, 4.216, 5.744], [7.394, 2.097, 5.612], [3.8, 10.243, 7.573], [9.982, 1.488, 13.374], [7.485, 3.846, 7.661], [7.358, 5.881, 9.365], [7.238, 3.66, 6.048], [0.405, 1.994, 6.828], [0.252, 2.583, 10.904], [6.359, 6.97, 13.607], [1.698, 5.361, 7.815], [5.687, 7.627, 12.266], [2.68, 9.256, 8.196], [4.247, 4.148, 10.611], [2.478, 10.025, 11.329], [8.444, 1.728, 10.286], [7.784, 0.582, 7.674], [1.443, 4.853, 6.284], [3.001, 4.612, 5.774], [3.293, 3.834, 14.781], [8.394, 4.509, 5.27], [8.338, 4.94, 8.519], [3.43, 1.327, 7.468], [1.965, 6.646, 8.754], [0.536, 7.417, 8.811], [5.077, 0.229, 12.521], [4.382, 4.26, 8.072], [9.287, 4.176, 9.559], [0.031, 8.687, 7.94], [7.431, 8.528, 7.516], [2.431, 9.593, 9.773], [7.966, 5.15, 14.713], [3.782, 0.455, 11.576], [0.649, 3.451, 6.191], [0.347, 5.81, 5.481], [6.933, 10.197, 9.767], [4.195, 2.248, 6.381], [9.213, 5.822, 5.796], [9.158, 5.789, 7.423], [7.706, 6.065, 13.441], [9.852, 1.128, 5.948], [4.539, 6.65, 11.684], [0.625, 1.749, 12.245], [8.248, 0.815, 6.12], [3.086, 7.684, 8.135], [8.273, 8.459, 6.101], [10.147, 2.132, 8.223], [3.528, 5.484, 11.208], [4.652, 3.224, 9.342], [3.798, 1.894, 8.94], [6.903, 1.252, 10.358], [2.567, 8.815, 12.414], [6.838, 7.684, 11.122], [9.638, 0.327, 21.547], [5.715, 9.164, 22.248], [1.675, 7.751, 14.356], [4.441, 2.021, 23.445], [5.914, 5.484, 21.935], [9.587, 6.902, 18.296], [10.001, 7.203, 21.192], [2.687, 3.858, 19.782], [0.958, 5.158, 19.767], [3.532, 2.456, 18.727], [1.269, 0.041, 15.107], [3.334, 7.047, 23.192], [1.143, 2.003, 19.853], [1.546, 3.697, 21.752], [5.808, 1.951, 21.905], [8.268, 0.284, 23.083], [0.877, 5.693, 21.735], [7.585, 5.275, 17.478], [4.95, 4.642, 17.47], [6.719, -0.092, 19.372], [3.094, 3.7, 23.055], [3.895, 9.002, 23.64], [9.423, 2.957, 21.124], [7.654, 6.28, 20.887], [0.476, 1.895, 22.012], [4.998, 0.311, 15.932], [6.513, 7.433, 22.737], [7.363, 5.272, 23.432], [4.3, 3.604, 21.41], [6.828, 3.67, 21.528], [6.044, 4.983, 19.506], [9.228, 8.805, 23.046], [1.64, 7.642, 22.282], [0.97, 6.027, 17.987], [8.701, 0.2, 18.969], [6.558, 3.375, 18.13], [9.613, 1.929, 19.183], [8.489, 6.906, 22.607], [4.823, 0.728, 14.036], [9.637, 1.954, 23.565], [6.319, 1.902, 19.588], [1.963, 2.03, 23.617], [2.064, 5.456, 23.496], [1.618, 0.038, 22.077], [5.383, -0.283, 17.927], [7.455, 6.59, 18.94], [0.959, 8.615, 17.17], [3.148, 1.346, 16.488], [10.725, 9.134, 21.484], [4.368, 7.074, 21.534], [2.313, 7.487, 18.674], [10.244, 1.12, 15.301], [6.652, 9.841, 23.823], [3.7, 3.338, 16.6], [5.522, 8.955, 20.109], [8.499, 2.968, 18.075], [5.618, 2.253, 16.665], [4.315, 8.562, 18.438], [2.129, 1.091, 18.19], [2.594, 9.768, 18.774], [8.4, 3.598, 22.93], [2.087, 4.312, 17.589], [6.931, 0.223, 21.518], [10.512, 3.053, 15.743], [0.438, 9.073, 19.422], [7.162, 2.037, 23.413], [9.793, 5.33, 22.943], [4.318, 0.225, 21.569], [4.519, 5.312, 23.454], [9.454, 9.017, 17.855], [3.193, 0.42, 23.216], [7.638, 8.576, 18.677], [8.398, 7.95, 16.149], [3.723, 5.418, 19.391], [7.883, 9.217, 15.788], [8.916, -0.336, 16.096], [1.597, 8.055, 13.033], [9.318, 6.877, 10.93], [9.038, 7.042, 13.292], [8.596, 6.025, 16.153], [0.597, 7.632, 12.206], [6.657, 9.641, 15.546], [1.577, 8.721, 18.537], [10.372, 5.391, 16.292], [0.247, 4.326, 15.406], [4.931, 5.497, 18.665], [0.884, 4.713, 14.276], [5.366, 6.875, 18.295], [2.071, 8.993, 15.584], [3.756, 9.087, 16.375], [10.73, 1.094, 17.585], [9.831, 7.178, 12.169]]}, "run_times": ["melt and quench of 2 cells with the learned potential PET-MAD, 64 runs (164 atoms): 2,203 to 5,410 s each on 4 vCPUs (AMD EPYC, Intel Xeon).", "r²SCAN relaxation, 128 runs (164 atoms): 99 to 746 s each on 16 vCPUs (AMD EPYC, Intel Xeon).", "HSE06 single point, 4 runs (164 atoms): 382 to 985 s each on 16 vCPUs (AMD EPYC, Intel Xeon)."]}